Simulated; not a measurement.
{"formula": "Na2Fe(CO3)(SO4)", "space_group": "P2_1/m", "property": "magnetic ground state among collinear orders", "method": {"name": "r²SCAN+U (U = 2.5 eV on Fe)", "program": "dft", "known_error": "On oxides and halides with a U in our tests, it told rightly whether a magnet has a net moment or is an antiferromagnet in 158 of 184, missed measured ordered moments by 0.3 μB on average, and gave an order to 10 of 11 that really have none. Its competing phases and elements may have used any of our builds. Put on one zero, their energies agreed within 0.13 meV per atom in nine of ten, but about one magnetic run in fifty ended in another state."}, "notes": ["The moments are spins alone, and a site's is that within a sphere whose radius is about 0.4 of its atom's shortest bond.", "A label such as O2 counts that element's sites, in the structure's order.", "In our tests on oxides, the gap in r²SCAN with a U missed measured ones by 0.5 eV on average, and was about as often too wide as too narrow."], "caution": "Some of these results are doubtful; see the notes after them.", "values": {"magnetic_order": "antiferromagnetic", "kind_of_order_is_decided_in_this_method": true, "net_moment_μB_per_formula_unit": 0.0, "site_moments_μB": {"Fe": [3.41, -3.41], "O2": [0.04, -0.04]}, "list_of_orders": [{"order": "the ground state's order (spins opposed in half of the Fe–Fe pairs at 4.81 Å, half at 5.07 Å, all at 5.14 Å and half at 7.59 Å)", "energy_meV_per_magnetic_atom": -2.5}, {"order": "spins opposed in half of the Fe–Fe pairs at 4.81 Å, half at 5.07 Å, none at 5.14 Å and half at 7.59 Å", "energy_meV_per_magnetic_atom": -2.2}, {"order": "spins opposed in none of the Fe–Fe pairs at 4.81 Å, all at 5.07 Å, all at 5.14 Å and none at 7.59 Å", "energy_meV_per_magnetic_atom": -0.5}, {"order": "spins opposed in none of the Fe–Fe pairs at 4.81 Å, all at 5.07 Å, all at 5.14 Å and all at 7.59 Å", "energy_meV_per_magnetic_atom": -0.4}, {"order": "spins opposed in all of the Fe–Fe pairs at 4.81 Å, none at 5.07 Å, all at 5.14 Å and all at 7.59 Å", "energy_meV_per_magnetic_atom": -0.3}, {"order": "parallel spins", "energy_meV_per_magnetic_atom": 0}]}, "structure": {"cell": {"a": 5.144, "b": 6.73, "c": 8.973, "beta": 90.91}, "sites": [["Na", "4f", 0.233, 0.0025, 0.2895], ["Fe", "2e", 0.778, 0.25, 0.1411], ["C", "2e", 0.7253, 0.25, 0.4202], ["S", "2e", 0.2767, 0.25, 0.92], ["O", "2e", 0.1741, 0.25, 0.0746], ["O", "2e", 0.5387, 0.25, 0.3175], ["O", "2e", 0.5667, 0.25, 0.9296], ["O", "2e", 0.6746, 0.25, 0.5562], ["O", "2e", 0.9572, 0.25, 0.3679], ["O", "4f", 0.1831, 0.072, 0.8401]], "relaxed_in": "r²SCAN+U (U = 2.5 eV on Fe)", "starting_structure": "a calculated one from the Materials Project"}, "ground_state": {"method": "r²SCAN+U", "program": "dft", "energy_above_hull_meV_per_atom": 54}, "notes_on_the_results": {"notes": ["By their coarse meshes of k-points, the list's energies can be several meV off.", "Spins are opposed in half of the Fe–Fe pairs at 4.81 Å and in half at 5.07 Å. The spins form alternating (110) layers, 4.1 Å apart.", "This is the lowest state found from 11 collinear starts. The list's distances and energies, per Fe, are from rougher runs with fewer k-points, on the structure relaxed from parallel spins. With the full k-points, and relaxed only where that promised a gain, this state lies 2.5 meV per Fe below parallel spins. Relaxing this order promised next to no gain, so its structure is the one to which the parallel start relaxed. The list leaves out further states, from −0.3 up.", "The electrons with a U may settle in several states, and this is the lowest that a search found in this cell. A run that starts from free atoms' orbitals, with high parallel spins, ends instead in another insulating state. That lies 7 meV per atom above the lowest state that a search of the orbitals finds, with both on a starting guess that a learned potential had relaxed and DFT hadn't."]}}